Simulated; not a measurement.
{"property": "binding of a point defect to a dislocation", "host": "GaP", "host_structure": "zinc-blende", "dislocation": "90° Shockley partial", "burgers_vector": "1/6⟨112⟩, 2.23 Å long", "line": "⟨110⟩", "glide_plane": "{111}", "core": "Ga core", "form": "glide set, with the double-period reconstruction", "defect": "Ge in place of P", "series": ["Substitutes for P, and its vacancy, at the 90° Shockley partial (Ga core; double period) in GaP, by defect", "Ge in place of P at the dislocations of GaP, by dislocation"], "definition": "The defect's energy in the perfect crystal less that at its best place found at the core, each over the same cell without it, so that a positive value means attraction. The defect is defined by the atoms added and removed, and may take any shape. The main value has the Fermi level at the middle of each method's own gap, and on each side the charge that HSE06 makes stable there, among those found. The cores' own bands keep their filling.", "cell": "A periodic cell of 576 atoms, 15.4 Å long along the line, has two straight dislocations of opposite sign, joined by a ribbon of intrinsic stacking fault. Each lies 19 Å from the nearest other, and the cell was strained to cancel its mean stress, except along the line. The two cores are chemically unlike, and can carry opposite charges, which shifts each one's electrostatic potential. One dislocation takes the defect.", "method": "Plane-wave PAW DFT in our DFT code, at 0 K, with no vibrations or spin–orbit coupling. Every run has a cutoff of 330 eV (the middle of its fade, and below the program's default for many elements) and Gaussian smearing of 0.01 eV. r²SCAN relaxed the structures, at its own lattice. The values in HSE06 and a dielectric-dependent r²SCAN hybrid (10.7% exact exchange, which is 1/ε∞ in r²SCAN) are single points on those. Each supercell's energy follows our DFT code's search for lower electronic states, magnetic ones included. The reference is a perfect supercell of 576 atoms with the same length along the line. Forces are under 0.02 eV/Å, at the k-point (¼, ¼, ¼). Charged cells have Kumagai and Oba's correction, with r²SCAN's static permittivity (a mean of 11.4), and the two cells are aligned by the potential at the atoms farthest from the cores. A charge counts only where our own test finds its carriers bound to the defect, and not spread through the cell or along a core. A carrier that only a hybrid's own relaxation would trap is missed.", "search": "At the core the learned potential PET-MAD made 64 relaxations, from unlike sites and from random leaps. At each charge of the main search another learned potential relaxed 44 starts. DFT relaxed 27 structures: the lowest of those and some sites picked for their strain or bonding, and at other charges its own lowest and some with a bond opened. The perfect crystal was searched likewise, with 5 in DFT.", "known_errors": "This kind of calculation missed its small check against measurements. In Si, r²SCAN binds neutral O 44% and neutral B 90% more strongly than measured, and neutral Au 53% more weakly, though measurements average over sites. A weaker check of sites, mostly against images of nitride alloys, passed with 9 of 10: in eight cases in GaN, AlN and diamond (four from one experiment) r²SCAN puts the solute on the observed side of the core, as its size alone would, and in GaN it picks the dislocation that gathers more Al, but not the one that gathers more Mg. Binding energies in other hosts, and the charge levels, are unchecked. In 15 repeats, a cell with 1.8 times the atoms changed r²SCAN's binding by 0.025 eV (3%) on average, and by up to 0.08 eV (20%) for a charged dopant in GaAs. In 5, a longer line changed it by 0.016 eV (1%) on average. In 29 random cases, two searches from different seeds, one twice as wide and neither with exchanges of atoms, gave main values within 0.05 eV in 25. For a vacancy and an interstitial in SiC they differed by 0.6 and 0.7 eV (19 and 66%). In 6 cases the energy at some charge differed by over 0.1 eV, so the other charges and the levels are less sure. On 67 bindings in 14 semiconductors, r²SCAN in VASP differed by 0.024 eV (2%) on average, and at most by 0.18 eV (43%), for Cu in InP. That leaves out five in which VASP ended in another spin state, and those in which it gave no value. In 58 tests of r²SCAN, PBEsol and RPBE on small cells, these settings gave forces within 0.5% of those at 600 eV with the default cores.", "doubts": ["A charged defect's binding here includes the electrostatic potential of a charged line, which depends on the distance to the other core, and in a real crystal on its screening."], "charge": {"at_the_core": 1, "in_the_perfect_crystal": -1}, "binding_energy_eV": {"r²SCAN": 0.16, "HSE06": 0.43, "dielectric-dependent r²SCAN hybrid": 0.24}, "agreement": "All find attraction. They span 0.27 eV, or 98% of their mean size.", "by_charge": {"+3": {"r²SCAN at the core": "4 Ga at 2.37–2.68 Å, 0.0 μB, but not stable while the clean core is neutral, so the core itself may hold these carriers", "r²SCAN in the perfect crystal": "leaves holes in a band"}, "+2": {"r²SCAN at the core": "4 Ga at 2.38–2.73 Å, 1.0 μB, but not stable while the clean core is neutral, so the core itself may hold these carriers", "r²SCAN in the perfect crystal": "not calculated"}, "+1": {"r²SCAN at the core": "4 Ga at 2.38–2.75 Å, 0.0 μB", "r²SCAN in the perfect crystal": "4 Ga at 2.38–2.45 Å, 0.0 μB", "binding_eV": {"r²SCAN": 1.92}}, "0": {"r²SCAN at the core": "4 Ga at 2.41–2.46 Å, 1.0 μB", "r²SCAN in the perfect crystal": "4 Ga at 2.38–2.43 Å, 1.0 μB", "binding_eV": {"r²SCAN": 0.81}}, "−1": {"r²SCAN at the core": "4 Ga at 2.41–2.47 Å, 0.0 μB", "r²SCAN in the perfect crystal": "4 Ga at 2.37 Å, 0.0 μB", "binding_eV": {"r²SCAN": 0.3, "HSE06": 0.32}}}, "charge_levels": {"about": "Transitions between the charges that count, in eV above the perfect crystal's valence edge, so with no shallow, hydrogen-like ones. HSE06 has only the charges that r²SCAN makes stable, or nearly so, in or near its gap, at the core or in the crystal. The core's are given only within the window in which the clean core stays neutral, as judged by the clean array's bands and by opening a bond to trap two carriers.", "r²SCAN": {"crystal's_gap": 1.85, "in_the_perfect_crystal": {"0/−1": 0.12}, "window": [0.45, 1.27], "at_the_core": {"+1/−1": 0.85}, "binding_eV_with_the_Fermi_level_at_the_window's_ends": [1.11, 0.3]}, "HSE06": {"crystal's_gap": 2.23, "in_the_perfect_crystal": {"0/−1": 0.22}, "window": [0.75, 1.72], "at_the_core": {"+1/−1": 1.17}, "binding_eV_with_the_Fermi_level_at_the_window's_ends": [1.16, 0.32]}}, "by_place": {"about": "r²SCAN's binding at each unlike place that it relaxed, with the charge −1 there and in the perfect crystal. It leaves out 4 where the defect didn't hold that charge or the other dislocation changed, which may be lower.", "columns": ["x from the core's middle (Å)", "y", "the clean site's volume (% over the crystal's)", "nearest atoms", "binding (eV)"], "rows": [[-2.3, -3.2, 8.3, "4 Ga at 2.41–2.47 Å", 0.3], [1.1, -3.2, 5.0, "4 Ga at 2.38–2.46 Å", 0.19], [-10.2, -9.7, 0.2, "4 Ga at 2.37–2.38 Å", 0.03, "between the dislocations"], [-0.8, -0.2, 1.7, "4 Ga at 2.37–2.42 Å", -0.38], [3.2, 3.0, -3.5, "4 Ga at 2.33–2.37 Å", -0.63]]}, "structures_in_r²SCAN": {"about": "Of the main states. Atoms are given in Å from the guest, with z along the line, and at the core y normal to {111}. The crystal's nearest neighbours are 2.36 Å apart. A Löwdin charge depends on its basis, and suits only a comparison of the two places.", "clean_core": {"period_ang": 7.71, "in_7.71_ang_of_line": {"rings_of_3_4_5_or_7_atoms": {"5": 4, "7": 8}, "atoms_without_their_four_usual_neighbours": {"Ga bonded to 1 Ga and 3 P": 4}}, "shortest_and_longest_bonds_ang": {"Ga–P": [2.31, 2.51], "Ga–Ga": [2.46, 2.46]}, "least_and_greatest_bond_angle_deg": [93, 137]}, "at_the_core": {"ang_from_the_core's_middle": 0.2, "side": "level with its middle", "clean_site's_Voronoi_volume_percent_over_the_crystal's": 1.7, "clean_site's_neighbours": {"Ga": 4}, "electron's_potential_energy_at_the_clean_site_over_the_far_atoms'_eV": 0.53, "nearest_atoms": "4 Ga at 2.38–2.75 Å", "ang_off_its_site": 0.81, "host_atoms_that_moved_over_0.3_bonds": 1, "Lowdin_charge_e": -0.11, "moment_added_to_the_cell_muB": 0.0, "charge_correction_eV": 0.07, "atoms": ["Ge 0.00 0.00 0.00", "Ga -0.08 0.97 2.17", "Ga 0.00 -2.40 0.33", "Ga -0.60 0.96 -2.24", "Ga 2.61 0.80 0.34", "Ga -2.91 0.86 0.49", "P -0.10 3.21 -1.67", "P 1.21 -3.19 -1.58", "P 0.74 -0.04 -3.85", "P -2.31 -3.15 0.41", "P -0.14 3.28 2.29", "P 1.20 -3.21 2.24", "P 3.82 -0.07 -1.50", "P 0.68 -0.08 4.10", "Ga -1.11 4.00 0.29", "P -3.97 -0.05 -1.39"]}, "in_the_perfect_crystal": {"nearest_atoms": "4 Ga at 2.37 Å", "ang_off_its_site": 0.0, "host_atoms_that_moved_over_0.3_bonds": 0, "Lowdin_charge_e": -0.18, "moment_added_to_the_cell_muB": 0.0, "charge_correction_eV": 0.07, "atoms": ["Ge 0.00 0.00 0.00", "Ga -1.12 0.79 -1.94", "Ga -1.12 0.79 1.94", "Ga 2.24 0.79 0.00", "Ga 0.00 -2.37 0.00", "P -0.01 0.01 -3.87", "P -0.01 0.01 3.87", "P 2.25 3.16 0.00", "P -2.23 -3.17 0.00", "P 3.37 0.01 1.93", "P 3.37 0.01 -1.93", "P -1.13 3.16 1.95", "P -3.36 0.01 -1.95", "P -1.13 3.16 -1.95", "P -3.36 0.01 1.95", "P 1.12 -3.18 -1.93", "P 1.12 -3.18 1.93"]}}, "run_times": ["r²SCAN relaxation of the host alone in the dipole's cell, with a search for lower electronic states, in our DFT code (576 atoms): 44 s on one H200.", "a search of a defect's sites and shapes, with the learned potential PET-MAD, 2 runs (576 atoms): 170 to 340 s each on 16 vCPUs (AMD EPYC, AMD EPYC 9755).", "r²SCAN relaxation of the defect in the dipole's cell, with a search for lower electronic states, in our DFT code, 27 runs (576 atoms): 41 to 150 s each on one H100.", "relaxations with a learned potential, and not DFT, 9 runs (576 atoms): 4 to 12 s each on one shared H100.", "r²SCAN relaxation of the host after the guest has left, in the dipole's cell, with a search for lower electronic states, in our DFT code, 3 runs (576 atoms): 63 to 73 s each on one H100.", "HSE06 single point of the defect in the dipole's cell, with a search for lower electronic states, in our DFT code, 4 runs (576 atoms): 90 to 97 s each on one H100.", "HSE06 single point of the host alone in the dipole's cell, with a search for lower electronic states, in our DFT code (576 atoms): 79 s on one H200.", "r²SCAN relaxation of carriers that the clean core traps, in the dipole's cell, with a search for lower electronic states, in our DFT code, 2 runs (576 atoms): 54 to 75 s each on one H200.", "HSE06 single point of carriers that the clean core traps, in the dipole's cell, with a search for lower electronic states, in our DFT code (576 atoms): 81 s on one H200.", "dielectric-dependent r²SCAN hybrid single point of the defect in the dipole's cell, with a search for lower electronic states, in our DFT code (576 atoms): 117 s on one H100.", "dielectric-dependent r²SCAN hybrid single point of the host alone in the dipole's cell, with a search for lower electronic states, in our DFT code (576 atoms): 105 s on one H200.", "r²SCAN relaxation of the host alone in the perfect supercell, with a search for lower electronic states, in our DFT code (576 atoms): 35 s on one H200.", "r²SCAN relaxation of the defect in the perfect supercell, with a search for lower electronic states, in our DFT code, 4 runs (576 atoms): 44 to 85 s each on one H200.", "r²SCAN relaxation of the defect in the perfect supercell, with a search for lower electronic states, in our DFT code (576 atoms): 72 s on one H100.", "HSE06 single point of the defect in the perfect supercell, with a search for lower electronic states, in our DFT code, 3 runs (576 atoms): 83 to 240 s each on one H200.", "HSE06 single point of the host alone in the perfect supercell, with a search for lower electronic states, in our DFT code (576 atoms): 79 s on one H200.", "dielectric-dependent r²SCAN hybrid single point of the defect in the perfect supercell, with a search for lower electronic states, in our DFT code (576 atoms): 116 s on one H200.", "dielectric-dependent r²SCAN hybrid single point of the host alone in the perfect supercell, with a search for lower electronic states, in our DFT code (576 atoms): 112 s on one H200."]}